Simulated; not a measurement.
{"defect": "Ti in place of Hf", "place": "10.7 Å from the electrode's outer plane at interface 2, in the monoclinic HfO₂", "stack": "monoclinic HfO₂(010) between TiN(001) electrodes with 7.5 more O per nm²", "series": ["Ti in place of the oxide's cation, in a stack of monoclinic HfO₂(010) between TiN(001) electrodes with 7.5 more O per nm², by its depth", "Impurities in place of the oxide's cation in the middle of the oxide, in a stack of monoclinic HfO₂(010) between TiN(001) electrodes with 7.5 more O per nm², by the element", "Ti in place of the oxide's cation in the middle of the oxide, for monoclinic HfO₂ between electrodes, by the electrode"], "model": "The clean cell has 304 atoms and an area of 107 Å², with sides of 10.6 and 10.7 Å. It repeats the electrode and the oxide with no vacuum, so it's a shorted capacitor with two interfaces, whose outer planes of metal are 21.9 Å apart. The electrode is 5 atomic planes of rock-salt TiN(001). It's strained by +2.5% and −3.0% in the plane, to fit the oxide, which has r²SCAN's lattice. The oxide has 8 O atoms beyond its formula for each interface. From interface 1 to 2, its planes of 8 cations have 16, 16, 16, 16, 16, 16, 16 and 16 O atoms before, between and after them. The learned potential PET-MAD annealed its faces from 2200 K, with springs that kept the electrode whole and the layers from mixing. r²SCAN took the lowest of 3 such stacks, tried 14 local disturbances on it (none of the last round lowered it by over 0.06 eV), and relaxed its atoms and period. It is one model, and a real interface has many structures.", "method": "Plane-wave PAW DFT, with waves that fade out about a cutoff of 510 eV and end at 561, a shifted 2×2×1 k-mesh and 0.2 eV of Gaussian smearing, extrapolated to none. The meta-GGA r²SCAN and the screened hybrid HSE06 each relaxed all the atoms, and the meta-GGA LAK is a single point on r²SCAN's structures. Each functional's last run had a search for lower electronic states, and a free spin unless a note says otherwise. A hybrid gives the oxide the widest gap of these, and is the least suited to the metal. The learned potential PET-MAD relaxed 14 starts at this site. r²SCAN relaxed 2 of the resulting forms, and then the lowest with its ions moved as for a higher and a lower charge. HSE06 began from r²SCAN's lowest, from any near rival of another charge, and with those moves if a level lay near the Fermi level. Before r²SCAN's lowest form was chosen, another learned potential relaxed 64 distortions of the best so far, which gave no new form to try. The lattice is the clean stack's. Every formation energy includes r²SCAN's step to a 4×4×1 mesh, which is +0.00 eV. The oxide's band edges are its bulk's in the same functional, lined up by the potential at its inner atoms. The cell is neutral, so any charge on the defect comes from the electrodes, whose Fermi level sets it. Every value is for this cell's 9.4 × 10¹³ defects per cm², with no correction to a lone defect. Inside the oxide that density favours smaller charges, lowers a positive defect's levels and raises a negative one's. No value has vibrations or temperature.", "known_errors": "Against 10 measured barriers for electrons, in stacks with stoichiometric interfaces, HSE06 was 1.34 eV off on average (42% of their size), mostly too low. That failed our check, as it did no better between like cases than predicting no change. Against 8 measured barriers for electrons, in stacks with oxidised interfaces, HSE06 was 0.80 eV off on average (25% of their size), mostly too low. That failed our check, as it did no better between like cases than predicting no change. A defect's shift of the barrier had the measured sign in 9 of 9 cases in HSE06, as a median over sites, though 7 of those medians were under 0.1 eV. No formation energy or size of a shift was checked. Where this model's barriers differ from a real gate's, a defect inside the oxide can take another charge there, and its energy differs by about its charge times that. In r²SCAN, doubling the cell's area (at one k-point) lowered the formation energies of charged defects inside the oxide by 0.07 to 0.21 eV in HfO₂ (four cases, averaging 3.5% of their mean size) and by 0.4 to 0.5 eV in SiO₂ (three, 23%). It moved two in amorphous Al₂O₃ by −0.1 and +0.7 eV, the second of which had rebuilt the small cell's glass, and two at an interface by up to 0.06 eV. A harder search, from other random starts, agreed within 0.02 eV in 22 of 23 sampled cases, and lowered one O vacancy in a glass by 1.4 eV (23%). Both used only PET-MAD. Further starts from another learned potential lowered 5 of 50 cases by over 0.1 eV, by a median of 0.4 eV (19%) and up to 4.8, and the method says whether this case had those. No search annealed, so a lower form can still be missed, above all in a glass.", "conventions": "A formation energy exchanges atoms with hcp Ti and hcp Hf. A solid element has its r²SCAN structure and no spin, and a hybrid's energy for a metal is a doubtful zero. Edges and peaks count from the Fermi level, and the near atoms' places from the defect, with z rising through the oxide from interface 1 to 2. The barrier runs from the Fermi level to the oxide's conduction edge, and HSE06's is for its own relaxed stack. The bands' shift fades towards a far electrode because the two are shorted. A peak is one in the density of Kohn–Sham states on the oxide's atoms near the defect, between −5 and +2.8 eV, and isn't a charge transition level. An orbital of both spins that lay wholly on those atoms would count as two states. The defect's charge state counts from the clean site, and is inferred from the count of electrons, the spin and the electrode's gain of Bader electrons, where those agree. Other charge states are given if they were found within 0.7 eV in r²SCAN, or 0.35 in HSE06. The electrode's gain is a tenth to four fifths of the charge, since the oxide's polarisation offsets part of it, and its outer layer can take part.", "the_site_in_the_clean_stack_in_r²SCAN": [{"atom": "Hf206", "bonds_angstrom": ["O 2.03", "O 2.06", "O 2.13", "O 2.14", "O 2.14", "O 2.25", "O 2.26"], "bader_charge": 2.73}], "formation_energy_eV": {"HSE06": 1.75, "LAK": 1.61, "r²SCAN": 1.78}, "inferred_charge_state": {"HSE06": "0", "LAK": "0", "r²SCAN": "0"}, "other_charge_states_found_eV_higher": {"HSE06": {"−1": 0.17}}, "electron_barrier_of_the_clean_interface_eV": {"HSE06": 2.16, "LAK": 2.04, "r²SCAN": 1.93}, "agreement_of_the_functionals": {"formation_energy": "the same sign in all, with a spread of 0.17 eV, or 10% of its mean size"}, "relaxed_structure": {"HSE06": {"bonds_angstrom": {"Ti305": {"O222": 1.84, "O198": 1.92, "O210": 2.01, "O194": 2.07, "O219": 2.08, "O216": 2.35, "O189": 2.38}}, "largest_move_of_a_host_atom_angstrom": {"within 5 Å": 0.13, "beyond": 0.03}, "near_atoms_angstrom": {"Ti305": [0.0, 0.0, 0.0], "O222": [-0.9, 0.92, 1.32], "O198": [0.06, 1.54, -1.15], "O210": [1.65, 0.95, 0.65], "O194": [-1.2, -0.93, -1.42], "O219": [1.15, -1.42, 1.0], "O216": [-1.46, -1.51, 1.05], "O189": [1.41, -0.99, -1.65], "Hf202": [1.77, 2.66, -0.48], "Hf225": [2.63, -0.1, 2.09], "Hf226": [-2.65, -0.14, 2.09], "Hf232": [-0.06, -2.36, 2.51], "Hf184": [-0.04, -2.31, -2.62], "Hf203": [2.57, -2.34, -0.49], "Hf204": [-2.67, -2.35, -0.46], "O186": [-2.56, 1.62, -1.92], "O185": [2.72, 1.62, -1.93]}}, "r²SCAN": {"bonds_angstrom": {"Ti305": {"O222": 1.86, "O198": 1.93, "O210": 2.03, "O194": 2.08, "O219": 2.08, "O216": 2.32, "O189": 2.35}}, "largest_move_of_a_host_atom_angstrom": {"within 5 Å": 0.11, "beyond": 0.03}}}, "other_minima_without_the_electronic_search": {"HSE06": [{"eV_higher": 0.17, "bonded_to": "seven O", "spin_in_the_oxide_muB": 1.0}]}, "electrons": {"HSE06": {"oxide_edges_nearest_the_defect_in_the_clean_stack_eV": {"valence": -3.52, "conduction": 2.16}, "those_edges_as_the_layer_of_defects_shifts_them_eV": {"valence": -3.51, "conduction": 2.17}, "peaks_that_it_adds_in_that_gap": [{"eV": 1.28, "state": "empty", "states_on_the_near_atoms": 3.7, "mostly_on": ["Ti305"]}, {"eV": 1.72, "state": "empty", "states_on_the_near_atoms": 1.9, "mostly_on": ["Ti305"]}], "bader_electrons_gained_by_the_electrode": -0.01, "bader_charges": {"Ti305": 2.43, "O222": -1.27, "O198": -1.3, "O210": -1.31, "O194": -1.38, "O219": -1.38, "O216": -1.38}, "their_changes_from_the_clean_stack": {"O222": 0.09, "O198": 0.07, "O210": 0.05, "O194": 0.03, "O219": 0.03, "O216": 0.03}, "spin_on_the_near_atoms_muB": 0.0, "shift_of_the_oxide's_bands_eV_by_distance_from_that_interface": {"4 Å": -0.01, "7 Å": -0.01, "11 Å": 0.01, "15 Å": 0.01, "18 Å": 0.01}}, "LAK": {"oxide_edges_nearest_the_defect_in_the_clean_stack_eV": {"valence": -2.76, "conduction": 2.04}, "those_edges_as_the_layer_of_defects_shifts_them_eV": {"valence": -2.77, "conduction": 2.03}, "peaks_that_it_adds_in_that_gap": [{"eV": 0.79, "state": "empty", "states_on_the_near_atoms": 3.8, "mostly_on": ["Ti305"]}, {"eV": 1.29, "state": "empty", "states_on_the_near_atoms": 1.9, "mostly_on": ["Ti305"]}], "bader_electrons_gained_by_the_electrode": -0.01, "bader_charges": {"Ti305": 2.4, "O222": -1.27, "O198": -1.3, "O210": -1.31, "O194": -1.37, "O219": -1.37, "O216": -1.38}, "their_changes_from_the_clean_stack": {"O222": 0.1, "O198": 0.07, "O210": 0.05, "O194": 0.04, "O219": 0.04, "O216": 0.03}, "spin_on_the_near_atoms_muB": 0.0, "shift_of_the_oxide's_bands_eV_by_distance_from_that_interface": {"4 Å": -0.02, "7 Å": -0.03, "11 Å": -0.01, "15 Å": 0.01, "18 Å": 0.0}}, "r²SCAN": {"oxide_edges_nearest_the_defect_in_the_clean_stack_eV": {"valence": -2.65, "conduction": 1.93}, "those_edges_as_the_layer_of_defects_shifts_them_eV": {"valence": -2.66, "conduction": 1.92}, "peaks_that_it_adds_in_that_gap": [{"eV": 0.79, "state": "empty", "states_on_the_near_atoms": 3.8, "mostly_on": ["Ti305"]}, {"eV": 1.28, "state": "empty", "states_on_the_near_atoms": 1.9, "mostly_on": ["Ti305"]}], "bader_electrons_gained_by_the_electrode": -0.01, "bader_charges": {"Ti305": 2.35, "O222": -1.24, "O198": -1.27, "O210": -1.29, "O194": -1.35, "O219": -1.35, "O216": -1.35}, "their_changes_from_the_clean_stack": {"O222": 0.1, "O198": 0.07, "O210": 0.05, "O194": 0.04, "O219": 0.04, "O216": 0.03}, "spin_on_the_near_atoms_muB": 0.0, "shift_of_the_oxide's_bands_eV_by_distance_from_that_interface": {"4 Å": -0.02, "7 Å": -0.03, "11 Å": -0.01, "15 Å": 0.01, "18 Å": 0.0}}}, "run_times": ["search of the defect's forms with the learned potential PET-MAD (304 atoms): 229 s on 16 vCPUs (AMD EPYC).", "relaxation with r²SCAN (304 atoms): 142 s on 16 vCPUs (AMD EPYC).", "single point with r²SCAN, 4 runs (304 atoms): 328 to 1,537 s each on 32 vCPUs (AMD EPYC, AMD EPYC 9755).", "relaxation with r²SCAN, 4 runs (304 atoms): 440 to 2,422 s each on 32 vCPUs (AMD EPYC, AMD EPYC 9755).", "relaxations with a learned potential, and not DFT (304 atoms): 16 s on one shared H100.", "single point with HSE06, 2 runs (304 atoms): 528 to 545 s each on one H200.", "relaxation with HSE06 (304 atoms): 57 s on one H200.", "relaxation with HSE06 (304 atoms): 1,303 s on 60 vCPUs (AMD EPYC).", "run in the DFT code that needed a larger machine (304 atoms): 10,415 s on 60 vCPUs (Intel Xeon).", "relaxation with HSE06 (304 atoms): 901 s on one H100.", "single point with HSE06, 2 runs (304 atoms): 444 to 602 s each on one H100.", "single point with LAK, 2 runs (304 atoms): 719 to 1,469 s each on 32 vCPUs (AMD EPYC, AMD EPYC 9755)."]}